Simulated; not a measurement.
{"formula": "Cs2AgAsSe4", "space_group": "P-1", "property": "electric field gradients and quadrupole couplings", "method": {"name": "r²SCAN+rVV10", "program": "dft", "known_error": "In our tests on 74 crystals, 83 quadrupole couplings of various elements lay typically 10% from the measured ones, and within 25% four times in five, though small ones can be far off."}, "notes": ["The gradients are for atoms at rest. Vzz is the tensor's principal value of largest size. A coupling is the size of eQVzz/h, for the isotope's tabulated quadrupole moment Q (Stone, IAEA, INDC(NDS)-0833, 2021). A site's number counts its element's sites in the structure's order.", "The remaining notes are on the crystal's structure and ground state.", "r²SCAN+rVV10 puts Cu's and Ag's filled d levels too high, so such a compound's gap is typically 0.6 to 1.1 eV too narrow, and can close."], "caution": "Some of these results are doubtful; see the notes after them.", "values": {"sites": {"Cs1": {"Vzz_1e21_V_per_m2": 9.5, "asymmetry": 0.23, "isotope": "133Cs", "quadrupole_coupling_size_MHz": 0.788, "highest_NQR_line_MHz": 0.168}, "Cs2": {"Vzz_1e21_V_per_m2": 7.34, "asymmetry": 0.57, "isotope": "133Cs", "quadrupole_coupling_size_MHz": 0.609, "highest_NQR_line_MHz": 0.126}, "Ag": {"Vzz_1e21_V_per_m2": 7.34, "asymmetry": 0.63}, "As": {"Vzz_1e21_V_per_m2": -1.6, "asymmetry": 0.88, "Vzz_axis": "at 16° to its shortest bond (to Se)", "isotope": "75As", "quadrupole_coupling_size_MHz": 12.0, "highest_NQR_line_MHz": 6.73}, "Se1": {"Vzz_1e21_V_per_m2": 49.3, "asymmetry": 0.34}, "Se2": {"Vzz_1e21_V_per_m2": 53.0, "asymmetry": 0.04}, "Se3": {"Vzz_1e21_V_per_m2": 46.2, "asymmetry": 0.14}, "Se4": {"Vzz_1e21_V_per_m2": 47.3, "asymmetry": 0.27}}}, "structure": {"cell": {"a": 7.064, "b": 7.403, "c": 11.439, "alpha": 72.87, "beta": 74.15, "gamma": 70.07}, "sites": [["Cs", "2i", 0.239, 0.2614, 0.1035], ["Cs", "2i", 0.2565, 0.0037, 0.6982], ["Ag", "2i", 0.1295, 0.5809, 0.5801], ["As", "2i", 0.36, 0.6445, 0.2699], ["Se", "2i", 0.2302, 0.8757, 0.3946], ["Se", "2i", 0.2303, 0.7716, 0.0881], ["Se", "2i", 0.2691, 0.3577, 0.3883], ["Se", "2i", 0.2807, 0.4368, 0.7794]], "relaxed_in": "r²SCAN+rVV10", "starting_structure": "a calculated one from the Open Quantum Materials Database"}, "ground_state": {"method": "r²SCAN+rVV10", "program": "dft", "energy_above_hull_meV_per_atom": 4, "magnetic_order": "none"}, "notes_on_the_results": {"notes": ["By Löwdin's projections, As's p orbital along the axis of Vzz holds 0.95 electrons, and the two across it 0.95 each on average. These counts move charge from anions to cations, so they compare only between sites with like neighbours, and to about 0.03 electron. In our tests an imbalance of under 0.2 electron followed the gradient poorly.", "Where the asymmetry is near 1, Vzz's sign and axis say little."]}, "run_times": {"this_property": ["r²SCAN+rVV10 single point with electric field gradients (16 atoms, 90 k-points): 47 s on 16 vCPUs (Intel Xeon).", "r²SCAN+rVV10 single point (16 atoms, 90 k-points): 52 s on 16 vCPUs (Intel Xeon).", "Together these used 26 vCPU-minutes."]}}